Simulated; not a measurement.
{"formula": "CuNb3O8", "space_group": "P2_1/c", "property": "point defect", "of": {"defect": "Nb vacancy", "site": ["Nb", "4e", 0.2478, 0.7494, 0.4242]}, "method": {"name": "r²SCAN supercell at one k-point, searched from several starting structures in PBEsol, relaxed in VASP, given its energies by single points in our DFT code, corrected for its size, and set against HSE06's band edges", "program": "VASP 6.6.1 for the supercells' structures, with our DFT code for their energies, our DFT code for the band edges and the permittivity, and pydefect 0.10.1 for the correction", "known_error": "This sort of defect wasn't checked systematically, but donors' levels deeper than 0.1 eV were 0.4 eV from measured ones on average, and anion vacancies' 0.6 eV; formation energies were 0.5 eV off for Schottky and Frenkel pairs, nearly all in halides, and a like calculation of neutral oxygen vacancies was 0.8 eV off. All those tests but the oxygen vacancies' had VASP's energies for the supercells, and not our DFT code's. The cells weren't relaxed again in our DFT code, which would usually change the energies only slightly. A capture's relaxation and emission peak are more sensitive to that."}, "notes": ["The remaining notes are on the crystal's structure and ground state.", "r²SCAN binds monovalent Cu in oxides too weakly against divalent Cu and the metal, by about 0.1 eV for each Cu atom in our test against measurement. So it makes Cu₂O unstable against CuO and Cu, though the real one is stable.", "r²SCAN puts Cu's and Ag's filled d levels too high, so such a compound's gap is typically 0.8 to 1.5 eV too narrow, and can close."], "caution": "Some of these results are doubtful; see the notes after them.", "structure": {"cell": {"a": 7.523, "b": 5.047, "c": 15.314, "beta": 107.35}, "sites": [["Cu", "4e", 0.2409, 0.244, 0.0801], ["Nb", "4e", 0.0164, 0.7448, 0.1645], ["Nb", "4e", 0.2478, 0.7494, 0.4242], ["Nb", "4e", 0.4911, 0.2378, 0.3324], ["O", "4e", 0.0032, 0.0692, 0.0987], ["O", "4e", 0.0849, 0.581, 0.7844], ["O", "4e", 0.1475, 0.0734, 0.4527], ["O", "4e", 0.2349, 0.6025, 0.1549], ["O", "4e", 0.2782, 0.0781, 0.8452], ["O", "4e", 0.3507, 0.6028, 0.5387], ["O", "4e", 0.416, 0.0724, 0.2182], ["O", "4e", 0.4585, 0.5737, 0.8995]], "relaxed_in": "r²SCAN", "starting_structure": "a calculated one from the Materials Project"}, "values": {"host_band_gap_eV": 1.77, "stable_charges": [-2, -3, -4, -5], "further_charges_may_be_stable": true, "transition_levels": [{"charges": "-2/-3", "above_valence_band_eV": null, "below_conduction_band_eV": null}, {"charges": "-3/-4", "above_valence_band_eV": 0.25, "below_conduction_band_eV": 1.53}, {"charges": "-4/-5", "above_valence_band_eV": 1.04, "below_conduction_band_eV": 0.73}], "formation_energy_with_fermi_level_at_valence_band_top_eV": {"-2": null, "-3": null, "-4": 3.16, "-5": 4.2}, "formation_energy_with_fermi_level_in_mid_gap_eV": null, "growth_for_these_energies": {"favours_the_defect": "most", "chemical_potentials_from_elements_at_0_K_eV": {"Nb": -6.26}, "in_equilibrium_with": ["the phases into which the crystal would decompose, in its place", "elemental Cu", "solid CuO from the Materials Project", "solid Nb₂O₅ from the Materials Project"]}, "unpaired_electrons": {"-3": null, "-4": null, "-5": 0}}, "ground_state": {"method": "r²SCAN", "program": "our DFT code", "energy_above_hull_meV_per_atom": 18, "magnetic_order": "none"}, "notes_on_the_results": {"notes": ["Charges from +1 to −5 were calculated, in a supercell of 96 atoms whose images lie 9.1 Å apart. There, at one mean-value k-point, away from Γ, VASP relaxed 59 defect structures with PBEsol, and then, with r²SCAN, the best at each charge that the defect held. A relaxation stops, often at its first step in the second functional, once it is predicted to gain under 4 meV more in the first or 8 meV in the second, and that gain is counted. One that runs out of steps may have up to 50 meV left. The size correction (after Kumagai and Oba) uses a static permittivity of 28 to 54 by axis. Of three sites it is on the one that is lowest at a charge of −5, by 0.69 and 0.72 eV in PBEsol. Its other charges were started only there, and on another site its levels may differ.", "Aligned by the mean electrostatic potential, HSE06's valence-band top lies 0.70 eV below r²SCAN's, and its conduction-band bottom 0.24 eV above r²SCAN's, whose gap is 0.84 eV with the supercell's settings. Unless it is said below, a deep level stays put while those edges move, so its depth changes by that edge's shift.", "The formation energies and levels are from single points in our DFT code with r²SCAN, at the same k-point, on the structures that VASP relaxed: the perfect cell's and the defect's at charges of 0, −1, −2, −3, −4 and −5, and also as the trapped hole distorts it. The elements' energies are our DFT code's too, as the chemical potentials are. The structures, the spins, the orbitals that decide which states count, the band masses and the relaxation that follows a capture are VASP's. So are r²SCAN's own gap and band edges above, and the energy by which the perfect crystal traps a carrier, which therefore compares only roughly with the energies here.", "The level (−2/−3) isn't settled: at a charge of −2, its hole might trap itself in so polar a crystal, and no distortion that would trap it was calculated. It isn't known whether the defect can turn positive.", "At a charge of −5, its 5 nearest O (at first 1.85 to 2.10 Å away) move about 0.2 Å outwards. At a charge of −4, with one unpaired electron and 57% of the atoms' spin on two Cu, its 5 nearest O (at first 1.85 to 2.10 Å away) move about 0.2 Å outwards. At a charge of −3, its 5 nearest O (at first 1.85 to 2.10 Å away) move about 0.2 Å outwards.", "These energies put the crystal 18 meV per atom above its competing phases of other formulas, which is within the functional's error, so it is taken as level with them, which narrows the chemical potentials' range or fixes them.", "At a charge of +1 at least one starting structure didn't settle, or rearranged the whole cell, and is left out. At a charge of −3 or above, the vacancy's holes can bond the anions around it in many ways. So further starting structures brought those anions together, or moved one towards the empty site. The most promising new structures, if any, were also relaxed in r²SCAN, and count where it finds them clearly lower. A still lower one isn't ruled out. At a charge of −5 the correction for the cell's size is 1.5 eV. It takes the charge as a point, and hasn't been tested here at so high a charge, so what rests on that state is less sure than usual.", "A level so far inside a band says little of the defect, since one of its two states is then far from the lowest at its charge.", "With the Fermi level at the conduction-band bottom, Cu on Nb's site and a distant vacancy of Cu together cost 0.6 eV less by VASP, so there this vacancy may turn into such a pair. Whether a charge more positive than −2 is stable isn't known, since that turns on an energy that this method can't give.", "O₂ is taken as no richer than at 1000 K and 1 bar, and all else is at 0 K. With the Fermi level near enough to the conduction-band bottom its energy is below zero, so it would form until it had pushed the Fermi level back.", "The level (−3/−4) lies inside r²SCAN's own valence band, and would leave the gap if it moved with that edge to HSE06's.", "Separate calculations, on this crystal or similar ones, suggest that, at a charge of −2, −3 or −4, the vacancy may have a lower structure than this search found, in which an atom of another element has left its own site for the empty one. So the values that this is estimated to change most aren't given, and others may be off by some tenths of an eV. The other values and notes are for the structures that were found, which may persist behind a barrier that wasn't calculated."]}, "run_times": {"this_property": ["Our DFT code, r²SCAN single point (48 atoms, 18 k-points): 26 s on 4 vCPUs (AMD EPYC).", "Our DFT code, HSE06 single point with band energies (48 atoms, 32 k-points, bands at 2 k-points): 9.2 min on 32 vCPUs (AMD EPYC).", "Our DFT code, r²SCAN single point with band energies (48 atoms, 36 k-points, bands at 4 k-points): 18 s on 16 vCPUs (AMD EPYC).", "Our DFT code, r²SCAN DFPT Γ-point phonons, permittivity and Born charges with their ground state (48 atoms, 48 k-points, further k-points of its own for the field's response): 11 min on 16 vCPUs (AMD EPYC).", "pydefect, finite-size charge corrections, 75 runs: 2 to 7 s each on 4 vCPUs, summing to 3.3 min.", "Our DFT code, r²SCAN single point, 8 runs (1 k-point): from 34 s (96 atoms) to 3.4 min (95 atoms, spin-polarised, charged cell) on 4 vCPUs (Intel Xeon), summing to 16 min.", "Our DFT code, r²SCAN single point with band energies (48 atoms, 36 k-points, bands at 12 k-points): 57 s on 4 vCPUs (Intel Xeon).", "Its runs, timed or not, include those on the perfect crystal, and any on an element, but not those behind its hull of competing phases."]}}